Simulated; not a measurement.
{"formula": "Mg2Co5ZnB2", "space_group": "P4/mbm", "property": "a calculation that gave no result", "of": {"calculation": "magnetocrystalline anisotropy", "settings": {"functional": "r2SCAN", "self-consistent": false}}, "method": {"name": "magnetocrystalline anisotropy, for the crystal as relaxed in r²SCAN", "program": "dft"}, "notes": ["The remaining notes are on the crystal's structure and ground state.", "r²SCAN puts the magnetic metals Cr, Fe and Co too low in energy beside many of their compounds, so one that has been made can seem unstable, most of all where that element is among its competing phases.", "r²SCAN can give a metal moments that are too large, or that the real one lacks, and can choose the wrong order."], "caution": "The crystal's structure or ground state is in some doubt; see the notes after the results.", "structure": {"cell": {"a": 8.774, "c": 2.799}, "sites": [["Mg", "4g", 0.1764, 0.6764, 0], ["Co", "2c", 0, 0.5, 0.5], ["Co", "8j", 0.0684, 0.2221, 0.5], ["Zn", "2a", 0, 0, 0], ["B", "4g", 0.3782, 0.8782, 0]], "relaxed_in": "r²SCAN", "starting_structure": "a calculated one from the Alexandria database"}, "ground_state": {"method": "r²SCAN", "program": "dft", "energy_above_hull_meV_per_atom": 52, "magnetic_order": "ferrimagnetic", "kind_of_order_is_decided_in_this_method": false}, "notes_on_the_results": {"notes": ["The anisotropy is not settled, since the spins' response to spin–orbit coupling comes out unstable. An unstable response may be the method's fault, or the calculated collinear order may be no minimum.", "The remaining notes are on the crystal's structure and ground state.", "The magnetic order is undecided, since the lowest states are too close to rank with confidence.", "In its magnetic order, a distortion strains the crystal by up to 1.7% and shifts atoms by up to 0.10 Å, which is averaged out in the structure that is given."]}, "run_times": {"this_calculation": ["r²SCAN single point with force-theorem magnetic anisotropy, stopped by an error, 3 runs (20 atoms, 162 k-points, spin-polarised): 75 s to 4.1 min each on 16 vCPUs, summing to 7.6 min."]}}